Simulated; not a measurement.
{"formula": "KCu2F5", "space_group": "C2/c", "property": "relaxed structure and formation energy", "method": {"name": "r²SCAN", "program": "dft", "known_error": "On oxides and halides in our tests, it missed measured formation enthalpies by 0.07 eV per atom and volumes by 1% on average. Its competing phases and elements may have used any of our builds. Put on one zero, their energies agreed within 0.13 meV per atom in nine of ten, but about one magnetic run in fifty ended in another state."}, "notes": ["A learned potential took the relaxation's first steps, and DFT finished it. No distortion of lower symmetry was looked for, except any that an order of spins or orbitals brings, so the crystal may be unstable against one.", "The hull is built from a list of measured and predicted phases of these elements, in the same method. Most of those were relaxed by a learned potential and then loosely by DFT, which in a few left the potential's cell as it was.", "In our tests the cohesive energies of 22 transition metals missed by 0.4 eV per atom on average, and a compound carries its elements' errors in proportion.", "A label such as Cu1 counts that element's sites, in the structure's order.", "The formation energy is relative to bcc K, fcc Cu and F₂ molecules.", "Our list of phases has no other structure of this formula, so none was compared.", "r²SCAN can choose the wrong magnetic order, or give one to a crystal that really has none."], "caution": "Some of these results are doubtful; see the notes after them.", "values": {"formation_energy_eV_per_atom": -2.148, "energy_above_hull_meV_per_atom": 33, "cohesive_energy_eV_per_atom": 3.78, "band_gap_eV": 1.29, "gap_is_direct": false, "least_direct_gap_eV": 1.36, "density_g_per_cm3": 3.88, "volume_Å3_per_atom": 13.97, "magnetic_order": "antiferromagnetic", "kind_of_order_is_decided_in_this_method": true, "net_moment_μB_per_formula_unit": 0.0, "dimensions_of_bonding": 3, "is_polar": false, "nearest_neighbours_Å": {"Cu–F": 1.86, "K–F": 2.73}, "neighbours": {"K": "11 F at 2.73 to 3.49 Å [2 more F at 3.71 Å]", "Cu1": "4 F (2 at 1.86 and 2 at 1.88 Å) [CuF₄ square]", "Cu2": "6 F (4 at 1.91 and 2 at 2.26 Å) [CuF₆ octahedron, uneven bonds, angles 87 to 93°]", "F1": "2 Cu at 1.91 Å (135° apart) and 3 K (2 at 3.07 and 1 at 3.41 Å)", "F2": "2 Cu at 1.86 and 2.26 Å (112° apart) and 2 K at 2.73 and 2.79 Å", "F3": "2 Cu at 1.88 and 1.91 Å (141° apart) and 1 K at 2.73 Å"}, "shortest_distances_of_other_pairs_Å": {"Cu–Cu": 3.05, "K–Cu": 3.54}, "lowest_mixture_of_other_formulas": [{"formula": "KCuF3", "space_group": "I4/mcm", "share_of_atoms": 0.625, "formation_energy_eV_per_atom": -2.39, "structure_is_from": "the Materials Project"}, {"formula": "CuF2", "space_group": "P2_1/c", "share_of_atoms": 0.375, "formation_energy_eV_per_atom": -1.833, "structure_is_from": "the Materials Project"}], "energy_above_that_mixture_meV_per_atom": 33}, "structure": {"cell": {"a": 8.889, "b": 10.431, "c": 6.1, "beta": 127.78}, "sites": [["K", "4e", 0, 0.3524, 0.25], ["Cu", "4a", 0, 0, 0], ["Cu", "4c", 0.25, 0.25, 0], ["F", "4e", 0, 0.6791, 0.25], ["F", "8f", 0.1574, 0.1364, 0.2137], ["F", "8f", 0.1978, 0.1127, 0.7556]], "relaxed_in": "r²SCAN", "before_relaxation": {"source": "a calculated one, made by putting other elements into a structure from the Materials Project or the Crystallography Open Database and relaxing it with the learned potential PET-OMat", "space_group": "Imma", "cell": {"a": 6.077, "b": 7.274, "c": 10.626}, "sites": [["K", "4e", 0, 0.25, 0.5905], ["Cu", "4a", 0, 0, 0], ["Cu", "4c", 0.25, 0.25, 0.25], ["F", "4e", 0, 0.25, 0.9288], ["F", "16j", 0.2497, 0.0666, 0.1227]]}}, "notes_on_the_results": {"notes": ["The crystal's relaxation began in space group Imma with 16 atoms in the primitive cell, and didn't keep that symmetry.", "Through its 4 F, Cu1 shares corners with 4 Cu (Cu–F–Cu 112 to 141°). Through its 6 F, Cu2 shares corners with 6 Cu (Cu–F–Cu 112 to 141°). That count leaves out K.", "The band gap is indirect, from Γ to a point near k = (0.05, 0.72, 0.17). The least direct gap lies at the zone-boundary point k = (0.5, 0.5, 0). Here k is in the reciprocal axes of the conventional cell.", "Without a U, the gap in r²SCAN of a compound with moments on an open d shell can be several times too narrow."]}, "run_times": {"relaxation_and_ground_state": ["The learned potential PET-MAD, first guess at the structure, which DFT may not use (16 atoms): 15 s on 4 vCPUs (AMD EPYC).", "r²SCAN single point, 19 runs: from 8 s (16 atoms, 75 k-points, spin-polarised, light settings) to 87 s (16 atoms, 180 k-points, spin-polarised) on 4 vCPUs, summing to 8.9 min.", "r²SCAN single point, 10 runs (spin-polarised): from 6 s (16 atoms, 48 k-points, light settings) to 30 s (32 atoms, 32 k-points, light settings) on 16 vCPUs, summing to 2.2 min.", "r²SCAN single point, 2 runs (32 atoms, spin-polarised): 3 s (64 k-points, light settings) and 4 s (100 k-points) on one H100 GPU.", "r²SCAN relaxation, 6 runs (spin-polarised): from 7 s (16 atoms, 75 k-points, 7 steps) to 58 s (32 atoms, 45 k-points, 9 steps) on 16 vCPUs, summing to 2.3 min.", "r²SCAN single point with band energies, 2 runs (16 atoms, 180 k-points, spin-polarised): 73 s (bands at 148 k-points) and 1.7 min (bands at 114 k-points) on 4 vCPUs.", "Together these used 2.0 vCPU-hours and 7 s of an H100."]}}